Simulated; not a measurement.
{"formula": "Ag2ZnSiS4", "space_group": "Pc", "property": "a calculation that gave no result", "of": {"calculation": "a search for hops corrected by DFT", "settings": {"ion": "Ag", "by": "interstitial", "directions": 3}}, "method": {"name": "a search for hops corrected by DFT, for the crystal as relaxed in r²SCAN", "program": "UPET 0.3.1, and the DFT code"}, "notes": ["The remaining notes are on the crystal's structure and ground state.", "r²SCAN puts Cu's and Ag's filled d levels too high, so such a compound's gap is typically 0.6 to 1.1 eV too narrow, and can close."], "structure": {"cell": {"a": 6.427, "b": 6.553, "c": 10.163, "beta": 128.8}, "sites": [["Ag", "2a", 0, 0.1536, 0], ["Ag", "2a", 0.234, 0.3205, 0.7475], ["Zn", "2a", 0.7418, 0.3142, 0.242], ["Si", "2a", 0.4979, 0.184, 0.4951], ["S", "2a", 0.1529, 0.1994, 0.4816], ["S", "2a", 0.4096, 0.3156, 0.2733], ["S", "2a", 0.6124, 0.1265, 0.0075], ["S", "2a", 0.8166, 0.3406, 0.7188]], "relaxed_in": "r²SCAN", "starting_structure": "a calculated one from the Materials Project"}, "ground_state": {"method": "r²SCAN", "program": "dft", "energy_above_hull_meV_per_atom": 0, "magnetic_order": "none"}, "notes_on_the_results": {"notes": ["No barrier is given for interstitial Ag in all three directions, since one candidate hop's saddle wasn't reached or wasn't sought, and the learned potential's rough energy halfway along it leaves open that this hop gives a lower path. The search ran in the learned potential PET-MAD, in a supercell of 64 atoms that repeats every 12.1 Å, with the crystal's lattice held. The interstitial is made by adding Ag⁺, against a uniform background charge. As the potential relaxes it in this supercell, without DFT, the interstitial can rest in several forms. Form A is at (0.85, 0.56, 0.48), with 4 S at 2.63 to 2.91 Å and 1 Zn at 2.84 Å. Form B, which is 0.03 eV higher, is a pair of Ag atoms 2.81 Å apart that share one Ag2 site. Form C, which is 0.08 eV higher, is a pair of Ag atoms 2.71 Å apart that share one Ag1 site. Form D, which is 0.08 eV higher, is a pair of Ag atoms 2.70 Å apart that share one Ag1 site. In r²SCAN, form A is the lowest, and form D is 0.05 eV higher, form B is 0.06 eV higher and form C is 0.11 eV higher. Energies are counted from the interstitial's lowest form, and the potential's values, in the same supercell, are in brackets. Those, and the lengths of the hops, come from structures that the potential relaxed and DFT didn't. The interstitial's hops calculated in r²SCAN are one from form A to form D, in which 2 atoms move together, by 1.53 and 1.24 Å, with its saddle at 0.07 eV (0.08); one from form A to form B, in which 2 atoms move together, by 1.94 and 1.62 Å, at 0.14 eV (0.13); one from form A to form D, in which 3 atoms move together, by 2.76, 2.62 and 1.24 Å, at 0.16 eV (0.18); one from form A to form D, in which 3 atoms move together, by 2.76, 2.61 and 1.60 Å, at 0.16 eV (0.15); one from form B to form D, in which 3 atoms move together, by 2.12, 1.60 and 1.18 Å, at 0.16 eV (0.16); one from form B to form C, in which 3 atoms move together, by 2.01, 1.65 and 1.18 Å, at 0.19 eV (0.18); one from form A to form C, in which 3 atoms move together, by 2.76, 2.73 and 1.65 Å, at 0.19 eV (0.19); one from form A to form C, in which 3 atoms move together, by 3.85, 2.07 and 1.26 Å, at 0.20 eV (0.18); one from form A to form B, in which 2 atoms move together, by 3.76 and 1.94 Å, at 0.24 eV (0.19); one from form A to form C, in which 3 atoms move together, by 3.17, 2.64 and 1.26 Å, at 0.24 eV (0.20). The potential's own energies, on structures that it relaxed and DFT didn't, give 0.18 eV in this supercell. Taken as they stand, DFT's give a path in all three directions at 0.20 eV. That figure fails a check, so it may be far off, and doesn't count as a value. In the supercell the potential has 0.15 eV for the saddle that limits its own easiest path, and on the same structures, with no atom moved, a second potential, PET-OMat, has 0.17 eV.", "In hindsight, the atoms don't move in step in the hops whose moves are 1.53 and 1.24 Å; and 3.85, 2.07 and 1.26 Å, though they're said to move together. At the top of each path, at least one of them has under a third of the fastest one's pace, for the length of its move."]}, "run_times": {"this_calculation": ["The learned potential PET-MAD, relaxations and nudged elastic bands for an interstitial's hops (65 atoms, at least 32 paths, minima and saddles relaxed again with 257 atoms): 44 min on 16 vCPUs (AMD EPYC).", "The learned potential PET-MAD, finite-difference Hessian to precondition DFT's steps, 14 runs (65 atoms): 41 to 59 s each on 4 vCPUs (AMD EPYC), summing to 11 min.", "r²SCAN single point, 28 runs (65 atoms, 1 k-point, charged cell): 15 to 25 s each on 4 vCPUs (AMD EPYC), summing to 9.7 min.", "Together these used 13 vCPU-hours."]}}